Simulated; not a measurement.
{"formula": "V2WMo", "space_group": "P4/mmm", "property": "orbital make-up of the electronic states", "method": {"name": "r²SCAN, with Löwdin's projections of the states", "program": "our DFT code", "known_error": "In our tests on 61 crystals, our DFT code and VASP agreed within 0.05 eV on a centre and 1 point on a share nine times in ten, but another choice of orbitals often changes a share by 10 to 60% of itself, and typically moves a centre by 0.1 eV, or by 0.3 for an early metal's d and 0.7 for a metal's p."}, "notes": ["Our DFT code projects the states on free atoms' orbitals, made orthogonal by Löwdin's method, and our own script averages over energy, so counts and shares are approximate.", "A shell's centre is the mean energy of the middle 80% of its filled states, over all its element's atoms, and its marks are the means around their 10% and 90% points. Its count includes its share of the bonds, so a formally empty shell has one too.", "Energies are from the Fermi level, and states are counted down to −17 eV. A shell may have gaps between its marks, so its centre is a mean and needn't be a level. Weight in a distant band can pull a mark far out, and the centre too.", "Densities of states are of both spins, and are converged to about 5%, except beside narrow peaks and in dips. Those at the Fermi level are averaged over about 0.1 eV, so beside a steep edge they take in its tail.", "The rest of the states lies in shells that aren't named, such as most elements' outer s, or in no orbital, as between the atoms. Most metals' empty p shells aren't projected on, so their neighbours' counts and shares take in part of that weight.", "These states are calculated without spin–orbit coupling, which would split W 5d."], "structure": {"cell": {"a": 3.059, "c": 6.13}, "sites": [["V", "2g", 0, 0, 0.2514], ["W", "1c", 0.5, 0.5, 0], ["Mo", "1d", 0.5, 0.5, 0.5]], "relaxed_in": "r²SCAN", "starting_structure": "a calculated one from the Alexandria database"}, "values": {"filled_shells": {"V 3d": {"electrons_per_atom": 3.9, "centre_eV": -1.59, "lower_mark_eV": -3.6, "upper_mark_eV": -0.3}, "W 5d": {"electrons_per_atom": 5.0, "centre_eV": -2.2, "lower_mark_eV": -4.0, "upper_mark_eV": -0.5}, "Mo 4d": {"electrons_per_atom": 5.4, "centre_eV": -2.09, "lower_mark_eV": -3.8, "upper_mark_eV": -0.5}}, "states_at_the_fermi_level_per_eV_per_atom": 0.7, "mean_states_per_eV_per_atom_in_ranges_from_the_fermi_level": {"−1.5 to 0 eV": 1.4, "−0.3 to 0 eV": 1.14, "0 to 0.3 eV": 0.53, "0 to 1.5 eV": 0.52}, "shares_at_the_fermi_level_percent": {"V 3d": 47, "W 5d": 17, "Mo 4d": 17, "the rest": 19}, "states_at_the_fermi_level_per_eV_per_atom_of_its_element": {"V 3d": 0.66, "W 5d": 0.49, "Mo 4d": 0.48}}, "ground_state": {"method": "r²SCAN", "program": "our DFT code", "energy_above_hull_meV_per_atom": 5, "magnetic_order": "none"}, "notes_on_the_results": {"notes": ["Within 1.5 eV of the Fermi level the density of states, per eV and atom and averaged over about 0.1 eV, is highest (1.80) at −0.55 eV. It stays above half of that from −2.58 to −0.08 eV, which reaches beyond those 1.5 eV. Within 1.5 eV of the Fermi level it is lowest (0.41) at +0.60 eV."]}, "run_times": {"this_property": ["Our DFT code, r²SCAN single point with density of states (4 atoms, 864 k-points, 4,851-point k-mesh for the density of states): 19 s on 4 vCPUs (AMD EPYC)."]}}